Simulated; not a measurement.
{"formula": "Ta4CoAl", "space_group": "P4/mcc", "property": "electric field gradients and quadrupole couplings", "method": {"name": "r²SCAN", "program": "dft", "known_error": "In our tests on 74 crystals, 83 quadrupole couplings of various elements lay typically 10% from the measured ones, and within 25% four times in five, though small ones can be far off."}, "notes": ["The gradients are for atoms at rest. Vzz is the tensor's principal value of largest size. A coupling is the size of eQVzz/h, for the isotope's tabulated quadrupole moment Q (Stone, IAEA, INDC(NDS)-0833, 2021).", "Spin–orbit coupling is left out, which can move the gradients at and beside Ta. In our tests it moved some heavy elements' by next to nothing, and Bi's in Bi₂Se₃ by over half.", "The remaining notes are on the crystal's structure and ground state.", "r²SCAN puts the magnetic metals Cr, Fe and Co too low in energy beside many of their compounds, so one that has been made can seem unstable, most of all where that element is among its competing phases."], "caution": "Some of these results are doubtful; see the notes after them.", "structure": {"cell": {"a": 6.25, "c": 5.023}, "sites": [["Ta", "8m", 0.144, 0.3282, 0], ["Co", "2a", 0, 0, 0.25], ["Al", "2c", 0.5, 0.5, 0.25]], "relaxed_in": "r²SCAN", "starting_structure": "a calculated one from the Alexandria database"}, "values": {"sites": {"Ta": {"Vzz_1e21_V_per_m2": 11.3, "asymmetry": 0.14, "isotope": "181Ta", "quadrupole_coupling_size_MHz": 863, "highest_NQR_line_MHz": 185}, "Co": {"Vzz_1e21_V_per_m2": 2.94, "asymmetry": 0.0, "isotope": "59Co", "quadrupole_coupling_size_MHz": 29.9, "highest_NQR_line_MHz": 6.4}, "Al": {"Vzz_1e21_V_per_m2": 0.71, "asymmetry": 0.0, "Vzz_axis": "along c (towards a neighbouring Al)", "isotope": "27Al", "quadrupole_coupling_size_MHz": 2.53, "highest_NQR_line_MHz": 0.759}}}, "ground_state": {"method": "r²SCAN", "program": "dft", "energy_above_hull_meV_per_atom": 53, "magnetic_order": "none"}, "notes_on_the_results": {"notes": ["By Löwdin's projections, Al's p orbital along the axis of Vzz holds 0.79 electrons, and the two across it 0.96 each on average. These counts move charge from anions to cations, so they compare only between sites with like neighbours, and to about 0.03 electron. In our tests an imbalance of under 0.2 electron followed the gradient poorly.", "At Ta and Co, a coarser mesh of k-points may change the gradient by up to a quarter, or by 0.04 × 10²¹ V/m² where it is small."]}, "run_times": {"this_property": ["r²SCAN single point with electric field gradients (12 atoms, 900 k-points): 13 s on 16 vCPUs (AMD EPYC).", "r²SCAN single point with electric field gradients (12 atoms, 432 k-points): 14 s on 4 vCPUs (AMD EPYC).", "r²SCAN single point (12 atoms, 432 k-points): 19 s on 4 vCPUs (AMD EPYC).", "Together these used 5.7 vCPU-minutes."]}}